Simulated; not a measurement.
{"formula": "MnPd3", "space_group": "I4/mmm", "property": "Bader charges", "method": {"name": "r²SCAN, with Bader's analysis of the density", "program": "our DFT code", "known_error": "In our tests on over 100 crystals, our DFT code's and VASP's mean charges of an element differed by 0.01 e in the median, and by about 0.3 e at most, in perchlorates, where our DFT code's match a calculation with all the electrons."}, "notes": ["A Bader charge is not an oxidation state: in a salt it's usually smaller, and in an alloy it also counts how the atoms share the space.", "Our own script averages the atoms' charges, and gives any maximum of the density on a bond between two like atoms of a non-metal or metalloid to those atoms.", "Electrons between the atoms, as in an electride, count as an atom's unless the density has a maximum there.", "The remaining notes are on the crystal's structure and ground state.", "A crystal with this formula and space group has been made, but this one began from another, predicted structure, and needn't have the same arrangement of atoms.", "r²SCAN can give a metal moments that are too large, or that the real one lacks, and can choose the wrong order."], "values": {"mean_charges_e": {"Mn": 0.97, "Pd": -0.32}, "mean_basin_volumes_Å3": {"Mn": 10.9, "Pd": 16.2}}, "structure": {"cell": {"a": 3.909, "c": 7.81}, "sites": [["Mn", "2a", 0, 0, 0], ["Pd", "2b", 0, 0, 0.5], ["Pd", "4d", 0, 0.5, 0.25]], "relaxed_in": "r²SCAN", "starting_structure": "a calculated one from the Alexandria database"}, "ground_state": {"method": "r²SCAN", "program": "our DFT code", "energy_above_hull_meV_per_atom": 15, "magnetic_order": "antiferromagnetic"}, "notes_on_the_results": {"notes": ["The remaining notes are on the crystal's structure and ground state.", "The crystal lies 15 meV per atom above another structure of this formula, a measured one (COD 1523902) in space group I4/mmm too but with its atoms arranged differently."]}, "run_times": {"this_property": ["Our DFT code, r²SCAN single point with Bader charges (8 atoms, 810 k-points, spin-polarised): 38 s on 4 vCPUs (AMD EPYC)."]}}